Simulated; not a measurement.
{"material": "amorphous SrTiO₃ on AlGaAs₂", "family": "amorphous insulators on silicon, germanium and other cubic channels", "design": {"channel": "AlGaAs2", "host": "Sr", "guest": "Ti", "share": 0.5, "nitrogen": 0}, "what": "band alignment of amorphous SrTiO₃ and AlGaAs₂(001), as the mean of 10 stacks", "method": "A stack is periodic, with two abrupt interfaces on AlGaAs₂(001), and has no native oxide, interlayer, hydrogen or fixed charge. Both of the channel's faces end in Al and Ga. The insulator has just enough extra anions to take the electrons of the faces' cut bonds. The channel is an unstrained, ordered cell of eight atoms, and not a random alloy. The insulator was melted and quenched between the faces by the learned potential PET-MAD, with every mass set to 25 u, under restraints that keep the channel whole, its back bonds free of anions, the anions apart and the film unpolarised. Then r²SCAN relaxed it for up to about eight steps at one k-point, with the channel's inner planes held, and lined up the two sides by the potentials at their atoms. The insulator's edges are medians over 6 cells of the glass alone, which PET-MAD quenched and r²SCAN relaxed. They are from PBE0 with 1/ε∞ of exact exchange, in one snapshot of PET-MAD's zero-point and 300 K vibrations. The channel's edges are HSE06's at r²SCAN's lattice, with the valence edge raised as spin–orbit coupling raises r²SCAN's. The code is our DFT code, but for the channel's lattice and spin–orbit shift and the glass's ε∞, which are VASP's. The optical permittivity is from r²SCAN in VASP.", "check_against_measurements": {"summary": "This method failed its check, against internal photoemission from one group on 12 channels and photoemission from seven groups on silicon. Between channels, a change in the insulator's conduction edge over the channel's valence edge was 0.68 eV off (root mean square), where 0.5 was allowed and predicting no change gives 0.70. A change of insulator was 0.69 eV off for electrons, against 0.64, and 0.87 for holes, against 0.92. Without silica, both were about twice as far off as predicting no change. Against internal photoemission, the conduction edges of insulators other than silica lay 0.5 eV too low on silicon, on average, and 0.5 eV too high on germanium. Barriers for holes were 0.7 eV too high on average, and Al₂O₃'s and HfO₂'s on silicon 0.9 to 2.3 eV too high. Nine of the alloy channels weren't compared, SiGe among them. The channel's gap, which the barrier for electrons subtracts, is unchecked, as are the density, the permittivity and the bonds.", "properties": {}}, "caveats": ["The potential feels no long-range field, and it sets where the ions near the interface end up, and so the interface's dipole. Melting eight pairs again in r²SCAN moved their mean barriers by up to 0.7 eV, and the standard errors leave that out.", "A stack has a gap if r²SCAN gives it over 0.3 eV at its one k-point. The others are averaged in, and the mean is unsound if they are the majority.", "By our own rule, a cell is partly crystallised if its cations' strongest Bragg peak is over half a perfect crystal's. Glassy ones have 0.15 to 0.4 of it, and some lie between.", "The hybrid's gaps of these glasses can miss those of real films by about 2 eV either way. Silica's is 9.9 eV against a measured 8.9 (Afanas'ev and Stesmans, 2000)."], "percent_of_stacks_with_a_gap": 100.0, "channel_gap_ev": 1.736, "values": {"electron_barrier_ev": 1.017, "hole_barrier_ev": 2.995, "insulator_gap_ev": 5.748, "density_g_cm3": 3.831, "optical_permittivity": 3.481}, "standard_errors_of_sampling": {"electron_barrier_ev": 0.092, "hole_barrier_ev": 0.097, "insulator_gap_ev": 0.127, "density_g_cm3": 0.045, "optical_permittivity": 0.037}, "standard_deviation_between_stacks_ev": 0.191, "with_the_glass_edges_from": {"r2scan": {"electron_barrier_ev": 0.095, "hole_barrier_ev": 1.923}, "hse06": {"electron_barrier_ev": 0.612, "hole_barrier_ev": 2.606}, "dielectric_dependent_pbe0_at_rest": {"electron_barrier_ev": 1.082, "hole_barrier_ev": 3.243}}, "partly_crystallised_but_counted_with_the_rest": {"stacks": "0 of 10", "cells_of_the_glass": "0 of 6"}, "definitions": "The barrier for holes is the channel's valence edge less the insulator's, and that for electrons is the insulator's conduction edge less the channel's. By our own rule, the glass's valence edge passes over one filled level for every 20 anions, which in oxides usually puts it 0.2 to 0.7 eV under the highest, and with nitrogen can put it further. Its conduction edge passes over up to as many empty levels that are spread over fewer than ten atoms.", "run_times": ["r²SCAN and HSE06 on the channel's crystal in our DFT code (8 atoms): 41 s on 16 vCPUs (AMD EPYC).", "melt, quench and vibrations of the glass with PET-MAD, 6 runs (105 atoms): 3,037 to 3,179 s each on 4 vCPUs (AMD EPYC).", "r²SCAN relaxation of the glass in our DFT code, 6 runs (105 atoms): 158 to 1,038 s each on 16 vCPUs (AMD EPYC, Intel Xeon).", "levels of the glass in our DFT code, once with HSE06 and twice with dielectric-dependent PBE0, 6 runs (105 atoms): 430 to 1,844 s each on 16 vCPUs (AMD EPYC, Intel Xeon).", "melt and quench of the insulator on the channel with PET-MAD, 10 runs (230 atoms): 1,065 to 1,480 s each on 16 vCPUs (AMD EPYC).", "r²SCAN relaxation of the stack in our DFT code, 10 runs (230 atoms): 294 to 500 s each on 16 vCPUs (AMD EPYC, Intel Xeon)."]}